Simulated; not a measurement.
{"formula": "RbAu2PS4", "space_group": "I222", "property": "electric field gradients and quadrupole couplings", "method": {"name": "r²SCAN+rVV10", "program": "dft", "known_error": "These runs use's own PAW data, which differ from the ground state's."}, "notes": ["The gradients are for atoms at rest. Vzz is the tensor's principal value of largest size. A coupling is the size of eQVzz/h, for the isotope's tabulated quadrupole moment Q (Stone, IAEA, INDC(NDS)-0833, 2021).", "Spin–orbit coupling is left out, which can move the gradients at and beside Au. In our tests it moved some heavy elements' by next to nothing, and Bi's in Bi₂Se₃ by over half.", "The remaining notes are on the crystal's structure and ground state.", "The gap in r²SCAN+rVV10 is typically 20 to 30% too narrow, by our tests."], "caution": "Some of these results are doubtful; see the notes after them.", "values": {"sites": {"Rb": {"Vzz_1e21_V_per_m2": 2.15, "asymmetry": 0.8, "isotope": "87Rb", "quadrupole_coupling_size_MHz": 6.93, "highest_NQR_line_MHz": 3.82}, "Au": {"Vzz_1e21_V_per_m2": -45.8, "asymmetry": 0.23, "Vzz_axis": "towards a neighbouring S", "isotope": "197Au", "quadrupole_coupling_size_MHz": 605, "highest_NQR_line_MHz": 305}, "P": {"Vzz_1e21_V_per_m2": -0.68, "asymmetry": 0.02}, "S": {"Vzz_1e21_V_per_m2": 17.9, "asymmetry": 0.87, "isotope": "33S", "quadrupole_coupling_size_MHz": 30.1, "highest_NQR_line_MHz": 16.8}}}, "structure": {"cell": {"a": 6.099, "b": 7.841, "c": 8.41}, "sites": [["Rb", "2a", 0, 0, 0], ["Au", "4j", 0, 0.5, 0.174], ["P", "2c", 0, 0, 0.5], ["S", "8k", 0.1832, 0.1613, 0.3565]], "relaxed_in": "r²SCAN+rVV10", "starting_structure": "a calculated one from the Alexandria database"}, "ground_state": {"method": "r²SCAN+rVV10", "program": "dft", "energy_above_hull_meV_per_atom": 44, "magnetic_order": "none"}, "notes_on_the_results": {"notes": ["By Löwdin's projections in the DFT code, Au's d orbitals hold 9.70 electrons, and dxy + dx²−y² − (dxz + dyz)/2 − dz² is +0.22, with z along the axis of Vzz. These counts move charge from anions to cations, so they compare only between sites with like neighbours, and to about 0.03 electron. A positive imbalance makes Vzz more positive, but uneven p orbitals, which aren't counted, often outweigh it.", "The gradient at Au is less sure than the known error says. Those of linear gold(I) were 11 to 38% too small, and those of square-planar gold(III) up to 1.9 mm/s off, most of all where the measured one is near zero.", "Where the asymmetry is near 1, Vzz's sign and axis say little."]}, "run_times": {"this_property": ["r²SCAN+rVV10 single point with electric field gradients (8 atoms, 192 k-points): 41 s on 4 vCPUs (Intel Xeon).", "r²SCAN+rVV10 single point (8 atoms, 192 k-points): 40 s on 4 vCPUs (Intel Xeon).", "Together these used 5.4 vCPU-minutes."]}}